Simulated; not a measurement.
{"formula": "Ba4Ir3O10", "space_group": "Cmce", "property": "surface energy and work function", "of": {"face": "(0 2 1)", "terminations": ["BaO, with Ir at 0.39 Å beneath it as cut", "Ba, with O at 0.11 Å beneath it as cut"]}, "method": {"name": "r²SCAN on a slab", "program": "dft", "known_error": "In our r²SCAN tests on four faces of Fe and Ni, work functions were 0.25 to 1.0 eV too low, and Fe's mean surface energy matched measurement; other magnets' are untested."}, "notes": ["The slab was started in the crystal's magnetic order, and no other was tried at the face.", "The surface stress is rough: in our test on one face of a metal, it went from 0.8 to 1.9 N/m with the mesh and the thickness.", "The cut breaks 21.0 Ba–O (2.56 to 2.97 Å), 3.5 Ir–O (2.04 to 2.13 Å) and 1.2 Ir–Ir (2.54 Å) bonds per nm², for the two new faces together.", "The slab's two sides differ, so its energy and stress are their means, and any pair of numbers is in the order of the terminations.", "The slab is bare and stoichiometric. A learned potential (PET-OMat) chose its cut and starting positions, from which r²SCAN relaxed it, with its middle held. A reconstruction may have been missed, and no other thickness was tried.", "The values leave out spin–orbit coupling.", "The remaining notes are on the crystal's structure and ground state.", "Without a U, r²SCAN can turn an insulating oxide or halide with moments into a metal.", "r²SCAN can give a metal moments that are too large, or that the real one lacks, and can choose the wrong order."], "caution": "Some of these results are doubtful; see the notes after them.", "structure": {"cell": {"a": 5.775, "b": 13.263, "c": 13.262}, "sites": [["Ba", "8f", 0, 0.0393, 0.3606], ["Ba", "8f", 0, 0.2425, 0.1196], ["Ir", "4a", 0, 0, 0], ["Ir", "8f", 0, 0.121, 0.8514], ["O", "8e", 0.25, 0.3925, 0.25], ["O", "8f", 0, 0.0392, 0.1484], ["O", "8f", 0, 0.2309, 0.3391], ["O", "16g", 0.2292, 0.1125, 0.9671]], "relaxed_in": "r²SCAN", "starting_structure": "a measured one from the Crystallography Open Database", "slab": {"atoms": 68, "thickness_A": 11.9, "surface_cell": {"a": 5.78, "b": 15.11, "gamma": 79.0}}}, "values": {"mean_surface_energy_J_per_m2": 1.02, "work_function_eV": [3.13, 3.28], "mean_tensile_surface_stress_averaged_over_directions_N_per_m": 0.5, "outer_atoms_move_out_from_slab_middle_A": [{"O": 0.62, "Ba": -0.32}, {"Ba": -0.2}]}, "ground_state": {"method": "r²SCAN", "program": "dft", "energy_above_hull_meV_per_atom": 0, "magnetic_order": "ferromagnetic", "kind_of_order_is_decided_in_this_method": false}, "notes_on_the_results": {"notes": ["Relaxing moves O atoms by up to 1.1 Å, so the values are of a face that has rearranged, and may no longer end as it was cut.", "Another cut of this face gives 1.07 J/m², as the mean of its two sides.", "The remaining notes are on the crystal's structure and ground state.", "The magnetic order is undecided, since the lowest states are too close to rank with confidence.", "Spin–orbit coupling takes the ground state's density of states at the Fermi level from 0.07 to 0.32 per eV per atom.", "Spin–orbit coupling takes the ground state's largest spin moment from 0.21 to 0.11 μB."]}, "run_times": {"this_property": ["The learned potential PET-OMat, first guess at the structure, which DFT may not use (34 atoms): 9 s on 4 vCPUs (AMD EPYC).", "The learned potential PET-OMat, screening and relaxations of candidate slabs, 4 runs: from 2.0 min (at most 96 atoms, 1 face) to 12 min (at most 200 atoms, 12 faces) on 16 vCPUs, summing to 20 min.", "r²SCAN relaxation in a fixed cell, 3 runs (spin-polarised, cell with vacuum): from 14 min (68 atoms, 21 k-points, 5 steps) to 60 min (68 atoms, 21 k-points, 10 steps) on 16 vCPUs (AMD EPYC), summing to 87 min.", "r²SCAN relaxation in a fixed cell (68 atoms, 21 k-points, spin-polarised, cell with vacuum, 22 steps): 6.2 h on 32 vCPUs (AMD EPYC).", "r²SCAN single point, 5 runs (spin-polarised): from 5.3 min (34 atoms, 500 k-points) to 30 min (34 atoms, 440 k-points) on 16 vCPUs, summing to 68 min.", "r²SCAN single point, 2 runs (68 atoms, 40 k-points, spin-polarised, cell with vacuum): 17 to 20 min each on 32 vCPUs (AMD EPYC).", "r²SCAN single point with band energies (34 atoms, 80 k-points, bands at 29 k-points, spin-polarised, cell with vacuum): 6.1 min on 16 vCPUs (AMD EPYC).", "r²SCAN relaxation in a fixed cell, with its SCF unconverged (68 atoms, 21 k-points, spin-polarised, cell with vacuum, 13 steps): 3.6 h on 16 vCPUs (AMD EPYC).", "Together these used 326 vCPU-hours.", "These runs were for 4 cuts of its faces together."]}}